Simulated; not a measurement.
{"formula": "Rb2NaUBr6", "space_group": "P2_1/c", "property": "orbital make-up of the electronic states", "method": {"name": "r²SCAN+U (U = 1 eV on uranium), with Löwdin's projections of the states", "program": "dft", "known_error": "We haven't tested it with a U on an f shell, and without a U another choice of orbitals often changes a share by 10 to 60% of itself, and typically moves a centre by 0.1 eV, or by 0.3 for an early metal's d and 0.7 for a metal's p."}, "notes": ["The DFT code projects the states on free atoms' orbitals, made orthogonal by Löwdin's method, and our own script averages over energy, so counts and shares are approximate.", "A shell's centre is the mean energy of the middle 80% of its filled states, over all its element's atoms, and its marks are the means around their 10% and 90% points. Its count includes its share of the bonds, so a formally empty shell has one too.", "Energies are from the valence-band top, and states are counted down to −12 eV, or −17 for Rb 4p, U 6d and Br 4p. A shell may have gaps between its marks, so its centre is a mean and needn't be a level. Weight in a distant band can pull a mark far out, and the centre too.", "The U lowers the filled states of the shell that it acts on and raises the empty ones, so these figures depend on its size.", "In reality the 5f states of U are much changed by spin–orbit coupling and by correlation, which are left out, so their figures are only a rough guide.", "The shares of the highest filled and the lowest empty state are means over any states that are degenerate with them. Those within 0.3 eV can differ, since a flatter band nearby can outweigh that state.", "The rest of the states lies in shells that aren't named, such as most elements' outer s, or in no orbital, as between the atoms. Most metals' empty p shells aren't projected on, so their neighbours' counts and shares take in part of that weight.", "The d shell of U is wide enough to take in part of the neighbours' states, so its weight in the filled states can be too high.", "These states are calculated without spin–orbit coupling, which would split Br 4p and Rb 4p.", "The remaining notes are on the crystal's structure and ground state.", "The ground state's moments on uranium are the spins alone, without the orbital moments that spin–orbit coupling brings. The real moments on uranium, and their order, may be quite different, or they may vanish.", "In our tests on UO₂, CeO₂ and CeF₃, the gap in r²SCAN+U was about 1 to 3 eV too narrow (against the measured gaps in Chen and Kaltsoyannis, J. Phys. Chem. C 126, 11426, 2022; Lukens et al., Chemical Science, 2023; and Itoh et al., Journal of Luminescence, 2009).", "With spin–orbit coupling a gap in r²SCAN+U is usually too narrow, so it needn't be nearer the real one than the gap without.", "r²SCAN+U can choose the wrong magnetic order, or give one to a crystal that really has none."], "caution": "The crystal's structure or ground state is in some doubt; see the notes after the results.", "values": {"filled_shells": {"Rb 4p": {"electrons_per_atom": 6.0, "centre_eV": -11.37, "lower_mark_eV": -11.4, "upper_mark_eV": -11.3}, "U 6d": {"electrons_per_atom": 1.7, "centre_eV": null, "lower_mark_eV": null, "upper_mark_eV": -3.3}, "U 5f": {"electrons_per_atom": 3.2, "centre_eV": -0.1, "lower_mark_eV": -1.9, "upper_mark_eV": 0.0}, "Br 4p": {"electrons_per_atom": 5.5, "centre_eV": -3.28, "lower_mark_eV": -4.2, "upper_mark_eV": -2.7}}, "shares_within_0.3_eV_of_the_valence_band_top_percent": {"U 5f": 95, "Br 4p": 4}, "shares_within_0.3_eV_of_the_conduction_band_bottom_percent": {"U 5f": 55, "U 6d": 31, "Br 4p": 7, "the rest": 7}, "shares_of_the_highest_filled_state_percent": {"U 5f": 94, "Br 4p": 6}, "shares_of_the_lowest_empty_state_percent": {"U 5f": 91, "Br 4p": 3, "the rest": 6}, "other_spins_edge_below_the_valence_band_top_eV": 2.58, "other_spins_edge_above_the_conduction_band_bottom_eV": 0.16, "top_and_bottom_have_opposite_spins": false}, "structure": {"cell": {"a": 7.832, "b": 8.245, "c": 13.675, "beta": 124.31}, "sites": [["Rb", "4e", 0.2249, 0.0723, 0.7487], ["Na", "2a", 0, 0, 0], ["U", "2d", 0.5, 0, 0.5], ["Br", "4e", 0.1506, 0.1963, 0.4533], ["Br", "4e", 0.261, 0.7031, 0.4536], ["Br", "4e", 0.3425, 0.0209, 0.25]], "relaxed_in": "r²SCAN+U (U = 1 eV on uranium)", "starting_structure": "a calculated one from the Alexandria database"}, "ground_state": {"method": "r²SCAN+U", "program": "dft", "energy_above_hull_meV_per_atom": 15, "magnetic_order": "ferromagnetic", "kind_of_order_is_decided_in_this_method": false}, "notes_on_the_results": {"notes": ["Part of U 6d lies far down, among the s bands, which pull its lower mark down to −15.5 eV, and can pull its centre too, which comes out at −5.41 eV, so neither is given as a value.", "The highest energy at which Rb 4p holds most of the states is −11.31 eV, and the next band begins 6.45 eV above that.", "The remaining notes are on the crystal's structure and ground state.", "The magnetic order is undecided, since the lowest states are too close to rank with confidence. The spins lie 7.8 Å or more apart and hardly couple, so they would be paramagnetic at all but the lowest temperatures.", "The electrons with a U may settle in several states, and this is the lowest that a search found in this cell."]}, "run_times": {"this_property": ["r²SCAN+U single point with density of states (20 atoms, 36 k-points, 245-point k-mesh for the density of states, spin-polarised): 2.5 min on 16 vCPUs (Intel Xeon)."]}}